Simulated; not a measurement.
{"formula": "Mg3Si2", "space_group": "P4_32_12", "property": "band gap", "method": {"name": "HSE06, without phonons or spin–orbit coupling", "program": "dft", "known_error": "In our tests HSE06 closed several narrow gaps, of up to 0.3 eV, and an optical one of 0.75 eV. A zero can also be false where the real crystal has a lower symmetry."}, "structure": {"cell": {"a": 5.248, "c": 13.605}, "sites": [["Mg", "4a", 0.1299, 0.1299, 0], ["Mg", "8b", 0.0938, 0.3779, 0.3845], ["Si", "8b", 0.0995, 0.1683, 0.8003]], "relaxed_in": "r²SCAN", "starting_structure": "a guess, made by putting other elements into a known structure and scaling its cell"}, "values": {"band_gap_eV": 0.0}, "ground_state": {"method": "r²SCAN", "program": "dft", "energy_above_hull_meV_per_atom": 175, "band_gap_eV": 0.0, "magnetic_order": "none"}, "notes_on_the_results": {"notes": ["The valence and conduction bands overlap, by at least 0.49 eV.", "The remaining notes are on the crystal's structure and ground state.", "Another structure of this formula, one from the Materials Project in space group C2/c, lies 27 meV per atom below the crystal."]}, "run_times": {"this_property": ["HSE06 single point with band energies (20 atoms, 36 k-points, bands at 10 k-points): 3.3 min on 16 vCPUs (AMD EPYC)."]}}